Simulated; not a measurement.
{"formula": "CoPdZn2", "space_group": "P4/mmm", "property": "magnetic ground state among collinear orders", "method": {"name": "r²SCAN", "program": "dft", "known_error": "On metals of V to Ni other than oxides and halides in our tests, it told rightly whether a magnet has a net moment or is an antiferromagnet in 82 of 96, made strong magnets' net moments 14% too large on average, and gave moments to 13 of 22 that have no magnetic order. Its competing phases and elements may have used any of our builds. Put on one zero, their energies agreed within 0.13 meV per atom in nine of ten, but about one magnetic run in fifty ended in another state."}, "notes": ["The moments are spins alone, and a site's is that within a sphere whose radius is about 0.4 of its atom's shortest bond.", "The polarisation is averaged over about 0.1 eV.", "Moments that are too large can reverse the polarisation's sign, as they do in iron.", "r²SCAN puts the magnetic metals Cr, Fe and Co too low in energy beside many of their compounds, so one that has been made can seem unstable, most of all where that element is among its competing phases.", "In our tests r²SCAN made most magnetic metals' net moments too large, a few by over half. A weak moment can be several times too large, and even a large one may not be real."], "caution": "Some of these results are doubtful; see the notes after them.", "structure": {"cell": {"a": 2.842, "c": 6.482}, "sites": [["Co", "1a", 0, 0, 0], ["Pd", "1b", 0, 0, 0.5], ["Zn", "2h", 0.5, 0.5, 0.2397]], "relaxed_in": "r²SCAN", "starting_structure": "a calculated one from the Alexandria database"}, "values": {"magnetic_order": "ferromagnetic", "kind_of_order_is_decided_in_this_method": true, "net_moment_μB_per_formula_unit": 1.53, "magnetisation_T": 0.34, "site_moments_μB": {"Co": 1.65}, "spin_polarisation_at_fermi_level_percent": 16, "list_of_orders": [{"order": "parallel spins", "energy_meV_per_magnetic_atom": 0}, {"order": "spins opposed in none of the Co–Co pairs at 2.84 Å, none at 4.02 Å and half at 6.49 Å", "energy_meV_per_magnetic_atom": 5.0}, {"order": "spins opposed in none of the Co–Co pairs at 2.84 Å, none at 4.02 Å and all at 6.49 Å", "energy_meV_per_magnetic_atom": 26}, {"order": "spins opposed in all of the Co–Co pairs at 2.84 Å, none at 4.02 Å and none at 6.49 Å", "energy_meV_per_magnetic_atom": 45}]}, "ground_state": {"method": "r²SCAN", "program": "dft", "energy_above_hull_meV_per_atom": 78}, "notes_on_the_results": {"notes": ["By their coarse meshes of k-points, the list's energies can be several meV off.", "This is the lowest state found from 13 collinear starts. The list's distances and energies, per Co, are from rougher runs with fewer k-points, on the structure relaxed from parallel spins. With the two compared states relaxed and with the full k-points, the best other state of short period (spins opposed in none of the pairs at 2.84 Å, none at 4.02 Å and all at 6.49 Å) lies 31 meV per Co higher. An order that turns over less often, as with two layers up and two down, or unevenly, as with one spin in four, lies closer to parallel spins, at +13.0 meV per Co with the full k-points, but isn't counted as the best other state. The list leaves out further states, from +46 up."]}}